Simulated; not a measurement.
{"formula": "Hf2ZrNiPd3As4", "space_group": "Pm", "property": "band gap", "method": {"name": "HSE06, without phonons or spin–orbit coupling, but for the values that name the coupling", "program": "dft", "known_error": "In our tests HSE06 closed several narrow gaps, of up to 0.3 eV, and an optical one of 0.75 eV. A zero can also be false where the real crystal has a lower symmetry."}, "values": {"band_gap_eV": 0.0, "band_gap_with_spin_orbit_eV": 0.0}, "structure": {"cell": {"a": 6.59, "b": 3.882, "c": 7.515, "beta": 90.2}, "sites": [["Hf", "1a", 0, 0, 0], ["Hf", "1b", 0.4368, 0.5, 0.5178], ["Zr", "1a", 0.5108, 0, 0.1364], ["Ni", "1a", 0.5954, 0, 0.7663], ["Pd", "1a", 0.1071, 0, 0.3856], ["Pd", "1b", 0.3427, 0.5, 0.8834], ["Pd", "1b", 0.8141, 0.5, 0.2577], ["As", "1a", 0.203, 0, 0.7011], ["As", "1a", 0.7157, 0, 0.4665], ["As", "1b", 0.2191, 0.5, 0.1981], ["As", "1b", 0.7335, 0.5, 0.9147]], "relaxed_in": "r²SCAN", "starting_structure": "a calculated one from the Open Quantum Materials Database"}, "ground_state": {"method": "r²SCAN", "program": "dft", "energy_above_hull_meV_per_atom": 18, "band_gap_eV": 0.0, "band_gap_with_spin_orbit_eV": 0.0, "magnetic_order": "none"}, "notes_on_the_results": {"notes": ["The valence and conduction bands overlap, by at least 0.32 eV.", "When HSE06 is made self-consistent with spin–orbit coupling, any gap is still under 0.05 eV."]}, "run_times": {"this_property": ["HSE06 single point with band energies (11 atoms, 72 k-points, bands at 13 k-points): 44 s on 16 vCPUs (AMD EPYC).", "HSE06+SOC single point with band energies (11 atoms, 72 k-points, bands at 2 k-points): 4.8 min on 32 vCPUs (AMD EPYC).", "Together these used 2.7 vCPU-hours."]}}